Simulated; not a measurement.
{"formula": "InAs", "space_group": "P6_3mc", "property": "point defect", "of": {"defect": "Zn on In's site"}, "method": {"name": "HSE06 supercell at one k-point, with the atoms held where r²SCAN+rVV10 left them after a search in PBEsol, and corrected for its size", "program": "VASP 6.6.1, with our DFT code for the band gap and the permittivities, and pydefect 0.10.1 for the correction", "known_error": "Only two deep acceptors' levels were checked, which were 0.06 and 0.13 eV deeper than measured."}, "notes": ["Only the nearest neighbours are listed, so longer bonds may be left out.", "A shallow level's depth isn't the hybrid's own, since the model takes its mass and permittivity from the study in r²SCAN."], "caution": "Some of these results are doubtful; see the notes after them.", "values": {"host_band_gap_eV": 0.47, "stable_charges": [0, -1], "transition_levels": [{"charges": "0/-1", "above_valence_band_eV": 0.04, "below_conduction_band_eV": 0.43, "kind": "shallow acceptor"}]}, "measured": ["Measured on InAs (F-43m): defect level above the valence band 25 meV (for Zn, acceptor).", "Measured on InAs (zincblende, F-43m): defect level above the valence band 0.01 eV (for Zn, shallow acceptor).", "Measured on InAs (F-43m): defect level above the valence band 10 meV, or 0.01 eV (for Zn, acceptor)."], "structure": {"cell": {"a": 4.291, "c": 7.054}, "sites": [["In", "2b", "1/3", "2/3", 0], ["As", "2b", "1/3", "2/3", 0.3743]], "relaxed_in": "r²SCAN+rVV10", "starting_structure": "a calculated one from the Open Quantum Materials Database"}, "ground_state": {"method": "r²SCAN+rVV10", "program": "our DFT code", "energy_above_hull_meV_per_atom": 7, "magnetic_order": "none"}, "notes_on_the_results": {"notes": ["Charges from +1 to −1 were calculated, in a supercell of 48 atoms whose images lie 11.1 Å apart. There, at one mean-value k-point, away from Γ, VASP relaxed six defect structures with PBEsol, and then, with r²SCAN+rVV10, the best at each charge that the defect held. A relaxation stops, often at its first step in the second functional, once it is predicted to gain under 4 meV more in the first or 8 meV in the second, and that gain is counted. One that runs out of steps may have up to 50 meV left. The size correction (after Kumagai and Oba) uses a static permittivity of 13.1 to 14.5 by axis, from our DFT code's perturbation theory with r²SCAN. That functional gives this crystal a direct gap of only 0.21 eV, so the permittivity is a rough one, from a coarse k-mesh that avoids the points of high symmetry.", "VASP then ran HSE06 on two of the defect's structures and on the perfect cell, with the atoms held. Those are the states that were stable in r²SCAN or might become so, and the hybrid hasn't tested any other charge. The valence-band top is the perfect cell's highest level, moved by r²SCAN's step from its k-point to the true top, and the gap of 0.5 eV is HSE06's by our DFT code.", "As the Fermi level rises through the gap, the defect's charge goes from 0 to −1. (0/−1) is shallow: no deeper state of its hole was found, and a hydrogen-like model with a calculated band mass of 0.57 free-electron masses binds it by roughly 0.042 eV. No positive state was found to be stable in the gap.", "Counting from the valence-band top, the study from r²SCAN+rVV10's energies, in the same gap, has (0/−1) shallow, about 0.042 eV from the valence-band top by a hydrogen-like model.", "At a charge of −1, it has 4 As at 2.46 Å, where In had 4 As at 2.63 Å.", "In HSE06 some of the charge is in a band at a charge of 0, so that state is left out.", "These further numbers aren't settled. A state at a charge of 0 isn't counted, since some of the charge is in a band. If it is counted, then by HSE06's own states, at 0 and −1, (0/−1) lies 0.00 eV inside the valence band. The energy of so spread a hole depends on the cell. At its one k-point, the perfect crystal's highest filled level lies 0.29 eV below the valence-band top, and the hole gains up to 0.10 eV by exchange with itself.", "The remaining notes are on the crystal's structure and ground state.", "The crystal lies 7 meV per atom above another structure of this formula, a measured one (COD 1537448) in space group F-43m.", "In r²SCAN+rVV10, a gap as narrow as this crystal's is often half the real one, or less."]}, "run_times": {"this_property": ["Our DFT code, r²SCAN single point, 2 runs (4 atoms): 6 s (108 k-points) and 10 s (486 k-points) on 4 vCPUs (Intel Xeon).", "Our DFT code, r²SCAN single point with band energies, 3 runs (4 atoms): from 6 s (245 k-points, bands at 3 k-points) to 14 s (245 k-points, bands at 112 k-points) on 4 vCPUs, summing to 28 s.", "Our DFT code, HSE06 single point (4 atoms, 196 k-points): 16 s on 16 vCPUs (AMD EPYC).", "Our DFT code, HSE06 single point with band energies (4 atoms, 196 k-points, bands at 3 k-points): 43 s on 16 vCPUs (AMD EPYC).", "Our DFT code, r²SCAN DFPT permittivity and Born charges with their ground state (4 atoms, 75 k-points): 95 s on 4 vCPUs (AMD EPYC).", "Our DFT code, r²SCAN DFPT Γ-point phonons with their ground state (4 atoms, 75 k-points): 3.8 min on 4 vCPUs (AMD EPYC).", "pydefect, finite-size charge corrections, 6 runs: 2 s each on 4 vCPUs, summing to 12 s.", "Its runs, timed or not, include those on the perfect crystal, and the semilocal search for the defect's structures."]}}